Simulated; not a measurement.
{"formula": "Ba3CaSe4", "space_group": "P4/mmm", "property": "band gap under pressure", "method": {"name": "r²SCAN+rVV10, from cells of slightly less and more volume with the shape and atoms relaxed, at 0 K", "program": "dft", "known_error": "In our tests of r²SCAN on nine mostly stiff crystals without moments, the gap's dE/d ln V was on average 1.0 eV from the measured one and its dE/dP 7 meV per GPa, though a soft crystal's error per GPa can be many times that."}, "notes": ["The remaining notes are on the crystal's structure and ground state.", "The gap in r²SCAN+rVV10 is typically 20 to 30% too narrow, by our tests."], "structure": {"cell": {"a": 4.586, "c": 12.873}, "sites": [["Ba", "1a", 0, 0, 0], ["Ba", "2h", 0.5, 0.5, 0.2564], ["Ca", "1b", 0, 0, 0.5], ["Se", "1c", 0.5, 0.5, 0], ["Se", "1d", 0.5, 0.5, 0.5], ["Se", "2g", 0, 0, 0.2635]], "relaxed_in": "r²SCAN+rVV10", "starting_structure": "a calculated one from the Open Quantum Materials Database"}, "values": {"gap_slope_with_pressure_meV_per_GPa": -50.1, "gap_slope_with_log_volume_eV": 2.13, "least_direct_gap_slope_with_log_volume_eV": 2.13, "hydrostatic_bulk_modulus_GPa": 42.5}, "ground_state": {"method": "r²SCAN+rVV10", "program": "dft", "energy_above_hull_meV_per_atom": 61, "band_gap_eV": 2.22, "magnetic_order": "none"}, "notes_on_the_results": {"notes": ["With 2% less and more volume (steps of 0.02 in ln V), and the shape and atoms relaxed, the pressure changes by +0.89 and −0.81 GPa, which is a bulk modulus of 42.5 GPa. Each 1% of volume changes a by 0.33% and c by 0.33%.", "The r²SCAN+rVV10 gap changes by −45 meV when squeezed and by +40 meV when stretched, so dE/d ln V is 2.13 eV and dE/dP is −50.1 meV per GPa.", "The gap stays direct, so the least direct gap has nearly the same slope.", "The remaining notes are on the crystal's structure and ground state.", "The crystal's relaxation began in space group Pmm2 with 8 atoms in the primitive cell, and ended within 0.03 Å of the higher symmetry of space group P4/mmm."]}, "run_times": {"this_property": ["r²SCAN+rVV10 relaxation in a fixed cell, 5 runs (8 atoms, 128 k-points): from 8 s (1 step) to 18 s (4 steps) on 16 vCPUs (Intel Xeon), summing to 55 s.", "r²SCAN+rVV10 single point with band energies, 3 runs (8 atoms, 32 k-points, bands at 30 k-points): 21 s each on 4 vCPUs (Intel Xeon), summing to 63 s.", "Together these used 19 vCPU-minutes."]}}